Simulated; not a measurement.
{"title": "H₂O forming from OH and a neighbouring OH, on bare IrO₂(110) (after 2 HF)", "sort": "an anion's removal by a neighbour's proton", "process": "chemical etching, by neutral molecules or atoms in a vacuum, with no ions, light or solvent", "equation": "*OH + *OH → *O + H₂O(g)", "notation": "A star marks an atom that is bound to the rest of the solid, a dot a dangling bond, and (g) one molecule or atom in the gas.", "surface": "bare IrO₂(110). The surface had already been through *Ir + *O + HF(g) → *Ir–F + *O–H. Then came *Ir + *O + HF(g) → *Ir–F + *O–H. Each earlier step gave the lowest such product that a search found, whatever its barrier. Their halogens were then tried in other places nearby, which gave no form over 0.1 eV lower.", "series": [{"series": "An anion takes a neighbour's proton and leaves (the earlier steps: 2 × HF)", "what_changes": "the surface and its site", "here": "bare IrO₂(110); OH"}], "method": {"slab": "The slab was cut from the bulk crystal, with 3 trilayers. The lowest is held at the bulk's places. For this record DFT relaxed all but the 36 held atoms of the slab's 112 (Ir₃₆H₂O₇₂F₂), in a periodic cell of 11.40 by 11.40 Å at 113° (1.20 nm²) that is 22.5 Å high.", "dft": "Plane-wave PAW DFT, with a cutoff of 570 eV (around which the plane waves fade out), a 3×3 mesh of k-points centred on Γ, Gaussian smearing of 0.2 eV and a dipole correction. Each gas is one molecule in a box, at the same cutoff. Structures were converged on r²SCAN+rVV10's own forces, to 0.03 eV/Å unless a doubt says otherwise, by our optimiser, in which a learned potential only chooses the next point. Each energy is then a single point with a search for lower electronic states, magnetic ones included. The values in rev-vdW-DF2 and RPBE are such single points on r²SCAN+rVV10's structures, and not those methods' own minima or saddles. RPBE has no dispersion term, so can put a state that dispersion binds, as it does a large adsorbed molecule, far too high.", "search": "Paths were searched with the potential PET-MAD (PET-MAD-S 1.6, learned from r²SCAN without spin), with D3(BJ) added. From 2 choices of reacting atoms it relaxed 97 poses with the bonds half made, tried to climb from 4 of them to saddles, and drove the bonds from 10 other starts, and found 14 paths, repeats included. 3 of the lowest paths were then tried in DFT. The record gives the lowest, preferring those without side reactions. Each saddle has a negative curvature in DFT, and was followed down on both sides. A lower path, or another reaction altogether, may exist. Beside those counts, a second search from 23 new starts, with another learned potential, offered DFT one further path. The path that is given came from it. The lowest product was also sought by a second search, from new starts.", "zero_point_terms": "They are harmonic, from the vibrations of 16 atoms at and around the reacting bonds, with all the others held."}, "known_errors": ["This sort of step hasn't been checked against measurements. Where 17 saddles from the same search were set against experiments, mostly for small molecules on silicon and metals, r²SCAN+rVV10's energy from the gas was off by 0.38 eV on average (70% of their mean size), and too low in 16. In a related check of 14 measured bonds of H, O, Cl and I atoms to metals, r²SCAN+rVV10 overbound by a mean 12% (28% in the four with a halogen), where RPBE erred by 5%.", "In a random 44 steps with a whole barrier, a harder search from another seed moved that by a mean 0.04 eV (3%), and lowered no highest saddle by over 0.05 eV, but in two it found only a barrier 0.3 or 0.5 eV (5 or 48%) higher. Of eight with a partial or stray path, it lowered one by 1.05 eV (75% of those barriers' mean). Of 11 with no barrier, it gave a saddle in one. ", "Energies are electronic ones, extrapolated to no smearing, with no zero-point, thermal or entropy terms and no spin–orbit coupling. They hold for this slab and coverage, and the slab's size wasn't varied for this case.", "A surface that earlier steps prepared may not be in its lowest form. "], "doubts": ["Some of these results are doubtful; see the notes after them."], "reacting_bonds": {"mechanism_searched": "A proton moves from OH to OH, which leaves as H₂O.", "site_and_mechanism": "directly", "bonds_to_form": ["O103–H112"], "bonds_to_break": ["O104–H112"], "bonds_free_to_break_or_stay": ["O103–Ir85", "O103–Ir87"]}, "outcome": "One saddle was found on the path. The step's largest rise is from the surface before the step to the products apart.", "values": [{"quantity": "barrier"}, {"quantity": "reverse barrier, with further reactions"}, {"quantity": "largest rise", "definition": "Each method's own largest rise from one state to a later one, between the reactants and the products, among the states that it calculated. In r²SCAN+rVV10 it's from the surface before the step to the products apart.", "eV": null, "withheld_because": ["Once relaxed, the leaving gas isn't the molecule that is named: it is in several pieces.", "Once relaxed, the leaving gas doesn't have the bonds of the molecule that is named."]}, {"quantity": "reaction energy", "definition": "The energy of the products apart less that of the surface before the step. It's negative where the step releases energy. The surface after was relaxed from this path's end, and may not be in its lowest form.", "eV": null, "withheld_because": ["Once relaxed, the leaving gas isn't the molecule that is named: it is in several pieces.", "Once relaxed, the leaving gas doesn't have the bonds of the molecule that is named."]}, {"quantity": "reaction energy to the lowest product found", "definition": "The same equation's energy, to the lowest product of a separate search over sites and conformers, which a learned potential proposed and DFT relaxed. No path to that product was calculated. This case's series take this value. Its route or site: directly. In it Ir85 is bonded to O103, O97, O91, O73, O74 and F109; Ir86 is bonded to O106, O98, O92, O76, O74 and F109; O103 is bonded to Ir85 and Ir87. The lowest product also has Ir84–F111, Ir85–F109 and Ir86–F109 formed, and Ir80–F111 and Ir83–F109 parted, which its energy includes.", "eV": null, "withheld_because": ["Once relaxed, the leaving gas isn't the molecule that is named: it is in several pieces.", "Once relaxed, the leaving gas doesn't have the bonds of the molecule that is named."]}, {"quantity": "reaction energy before anything leaves, with further reactions"}, {"quantity": "desorption energy of what leaves, with further reactions"}], "notes": ["In rev-vdW-DF2 the atoms' moments differ much from r²SCAN+rVV10's in the surface before the step, the saddle, the path's end and the surface after the step.", "In RPBE the atoms' moments differ much from r²SCAN+rVV10's in the surface before the step, the saddle, the path's end and the surface after the step."], "states": {"about": "All of these are r²SCAN+rVV10's, unless a key names another method. An atom's number is its place in the cell, and a bonded neighbour is any atom within about 1.3 times the sum of the covalent radii, which at a saddle can be a mere contact. Energies count from the surface before the step, with any arriving gas far away. An imaginary wavenumber is from DFT's curvature along a direction that the optimiser's model gave, so its size is a lower limit. Stiff vibrations are the harmonic ones above 1300 cm⁻¹, of the atoms around the reacting bonds alone. Atoms' moments are Hirshfeld's. Where a molecule has no bound empty level, its LUMO is a state of its box. A d band's centre is taken from 10 eV below the Fermi level to 5 eV above. The dipole is the whole cell's, and is positive where its positive end is on top.", "in_order": [{"state": "the surface before the step", "is": "a minimum", "energy_eV": 0.0, "lengths_Å": {"O103–H112": 3.35, "O104–H112": 0.97, "O103–Ir85": 2.06, "O103–Ir87": 2.06}, "stiff_vibrations_per_cm": [3563, 3633], "bonded_neighbours_Å": {"Ir85": "O97 1.95, O91 1.95, O73 1.99, O74 1.99, O103 2.06, O104 2.06", "Ir87": "O105 1.94, O99 1.95, O93 1.96, O75 1.97, O73 2.02, O103 2.06", "O103": "H110 0.98, Ir85 2.06, Ir87 2.06", "O104": "H112 0.97, Ir85 2.06, Ir86 2.06", "H112": "O104 0.97"}, "bader_charges_e": {"Ir85": 1.8, "Ir87": 1.88, "O103": -1.05, "O104": -1.05, "H112": 0.62}, "moments_muB": {"cell": -0.07, "Ir85": 0.01, "Ir87": 0.01, "O103": 0.0, "O104": 0.0, "H112": 0.0}, "work_function_eV": 6.31, "d_band_centres_from_the_fermi_level_eV": {"Ir85": -1.81, "Ir87": -1.93}, "dipole_e_Å": -0.17}, {"state": "the path's start", "is": "a minimum", "energy_eV": 0.0, "lengths_Å": {"O103–H112": 3.35, "O104–H112": 0.97, "O103–Ir85": 2.06, "O103–Ir87": 2.06}}, {"state": "the saddle", "is": "a saddle", "energy_eV": 2.71, "lengths_Å": {"O103–H112": 1.32, "O104–H112": 1.2, "O103–Ir85": 2.07, "O103–Ir87": 3.17}, "angles_deg": {"O104–H112–O103": 135, "Ir85–O103–H112": 74, "Ir87–O103–H112": 146}, "imaginary_wavenumber_per_cm": 1421, "stiff_vibrations_per_cm": [1752, 3518], "bonded_neighbours_Å": {"Ir85": "O104 1.94, O97 1.95, O91 1.96, O74 1.99, O73 2.02, O103 2.07", "Ir87": "O105 1.95, O99 1.95, O93 1.96, O75 1.96, O73 1.99", "O103": "H110 0.98, Ir85 2.07", "O104": "H112 1.20, Ir85 1.94, Ir86 2.08", "H112": "O104 1.20"}, "bader_charges_e": {"Ir85": 1.8, "Ir87": 1.73, "O103": -1.09, "O104": -0.99, "H112": 0.62}, "moments_muB": {"cell": -0.36, "Ir85": -0.01, "Ir87": 0.01, "O103": 0.0, "O104": -0.01, "H112": 0.0}, "work_function_eV": 6.47, "dipole_e_Å": -0.28}, {"state": "the path's end", "is": "a minimum", "energy_eV": 1.25, "lengths_Å": {"O103–H112": 0.97, "O104–H112": 3.33, "O103–Ir85": 2.14, "O103–Ir87": 2.14}, "stiff_vibrations_per_cm": [1377, 1969, 3733], "bonded_neighbours_Å": {"Ir85": "O104 1.94, O97 1.95, O74 1.96, O91 1.96, O73 2.02, O103 2.14", "Ir87": "O105 1.94, O99 1.95, O75 1.96, O93 1.97, O73 2.02, O103 2.14", "O103": "H112 0.97, Ir85 2.14, Ir87 2.14", "O104": "Ir85 1.94, Ir86 1.96", "H112": "O103 0.97"}, "bader_charges_e": {"Ir85": 1.83, "Ir87": 1.82, "O103": -1.12, "O104": -0.8, "H112": 0.61}, "moments_muB": {"cell": -0.54, "Ir85": -0.07, "Ir87": 0.02, "O103": 0.0, "O104": -0.12, "H112": 0.0}, "work_function_eV": 6.0, "dipole_e_Å": 0.04, "other_bonds_since_the_reactants": "F109–H110 formed, and O103–H110 parted"}, {"state": "the surface after the step", "is": "a minimum", "bonded_neighbours_Å": {"Ir85": "O104 1.94, O97 1.95, O91 1.95, O73 1.99, O74 2.03", "Ir87": "O105 1.95, O99 1.95, O93 1.96, O73 1.99, O75 2.03", "O104": "Ir85 1.94, Ir86 1.96"}, "bader_charges_e": {"Ir85": 1.61, "Ir87": 1.61, "O104": -0.79}, "moments_muB": {"cell": -1.47, "Ir85": -0.37, "Ir87": -0.3, "O104": -0.17}, "work_function_eV": 6.72, "cell's_moment_by_method_muB": {"r²SCAN+rVV10": 1.5, "rev-vdW-DF2": 0.0, "RPBE": 0.2}, "dipole_e_Å": -0.45}, {"state": "the leaving gas", "is": "a molecule of H₂O", "lengths_Å": {"O103–H112": 0.97}, "stiff_vibrations_per_cm": [3715], "bonded_neighbours_Å": {"O103": "H112 0.97", "H112": "O103 0.97"}, "bader_charges_e": {"O103": -0.56, "H112": 0.56}, "moments_muB": {"molecule": 2.0, "H110": 1.0, "O103": 0.96}, "homo_lumo_gap_eV": {"r²SCAN+rVV10": 2.35}}]}, "structures": {"about": "Positions in Å of the reacting groups and the atoms that hold them, with the vacuum along +z. The minima and saddles are r²SCAN+rVV10's. The slab is periodic in its plane, so two bonded atoms may be printed a cell apart.", "the path's start": "O73 -1.83 8.66 12.33; O74 0.81 6.89 12.33; O75 -4.47 10.41 12.31; Ir85 -0.51 7.78 13.53; Ir86 2.16 5.99 13.54; Ir87 -3.18 9.56 13.53; O91 -1.59 6.16 13.58; O93 -4.22 7.90 13.61; O97 0.58 9.39 13.52; O99 -2.07 11.16 13.48; O103 -1.84 8.68 14.82; O104 0.84 6.90 14.82; O105 -4.46 10.44 14.70; F109 -0.23 11.06 15.44; H110 -1.38 9.37 15.35; H112 0.40 6.25 15.40", "the saddle": "O73 -1.85 8.64 12.34; O74 0.77 6.87 12.28; O75 -4.47 10.40 12.31; Ir85 -0.49 7.75 13.55; Ir86 2.13 5.99 13.56; Ir87 -3.19 9.54 13.51; O91 -1.59 6.13 13.61; O93 -4.23 7.88 13.63; O97 0.58 9.38 13.48; O99 -2.08 11.14 13.49; O103 -1.05 8.26 15.48; O104 0.78 6.98 14.80; O105 -4.46 10.41 14.70; F109 -0.20 11.01 15.44; H110 -0.80 9.19 15.67; H112 0.04 7.51 15.59", "the path's end": "O73 -1.85 8.61 12.35; O74 0.77 6.83 12.31; O75 -4.50 10.35 12.31; Ir85 -0.48 7.71 13.53; Ir86 2.11 5.97 13.54; Ir87 -3.21 9.53 13.54; O91 -1.61 6.11 13.61; O93 -4.25 7.86 13.66; O97 0.57 9.34 13.45; O99 -2.11 11.13 13.46; O103 -1.73 8.78 14.90; O104 0.84 6.90 14.71; O105 -4.48 10.41 14.71; F109 -0.43 10.73 15.52; H110 -1.00 9.88 15.38; H112 -2.08 8.23 15.61"}, "notes_on_the_results": {"doubts": ["This thin slab shears by about 0.2 Å across its rows, which a thick one may not.", "By the path's end, F109–H110 formed, and O103–H110 parted too. The equation doesn't show that, and the energies include it.", "The program warned of the electronic state or energy of the surface after the step (unconfirmed state)."]}, "run_times": ["search for the lowest product with the learned potential PET-MAD and D3(BJ), 3 runs (110 to 112 atoms): 166 to 209 s each on 16 vCPUs (AMD EPYC, Intel Xeon).", "r²SCAN+rVV10 relaxation, with the learned potential PET-MAD choosing the steps, 6 runs (108 to 112 atoms): 140 to 567 s each on 16 vCPUs (AMD EPYC, Intel Xeon).", "r²SCAN+rVV10 single point, with a search for lower electronic states, 6 runs (108 to 112 atoms): 1,594 to 5,829 s each on 16 vCPUs (AMD EPYC, AMD EPYC 9755, Intel Xeon).", "r²SCAN+rVV10 relaxation of a molecule in the DFT code, with the learned potential PET-MAD choosing the steps, 3 runs (2 to 3 atoms): 11 to 133 s each on 8 vCPUs (AMD EPYC).", "r²SCAN+rVV10 single point of a molecule in the DFT code, with a search for lower electronic states, 3 runs (2 to 3 atoms): 17 to 493 s each on 8 vCPUs (AMD EPYC).", "relaxations with the learned potential PET-MAD and D3(BJ), 3 runs (109 to 112 atoms): 188 to 471 s each on 8 vCPUs (AMD EPYC).", "search for the step's paths with the learned potential PET-MAD and D3(BJ) (112 atoms): 1,130 s on 16 vCPUs (AMD EPYC).", "starts for a second search with the learned potential PET-MAD and D3(BJ) (112 atoms): 327 s on 8 vCPUs (AMD EPYC).", "searches for saddles and their ends with a learned potential, and not DFT (112 atoms): 19 s on one shared H100.", "single points on a second search's paths with the learned potential PET-MAD and D3(BJ) (112 atoms): 45 s on 4 vCPUs (Intel Xeon).", "r²SCAN+rVV10 relaxation, with the learned potential PET-MAD choosing the steps, 6 runs (109 to 112 atoms): 736 to 4,481 s each on 32 vCPUs (AMD EPYC, Intel Xeon).", "r²SCAN+rVV10 single point, with a search for lower electronic states, 9 runs (109 to 112 atoms): 1,066 to 9,605 s each on 32 vCPUs (AMD EPYC, Intel Xeon).", "r²SCAN+rVV10 search for saddles and their ends in the DFT code, with the learned potential PET-MAD choosing the steps (112 atoms): 12,119 s on 32 vCPUs (Intel Xeon).", "first guesses at the step's saddles with the learned potential PET-MAD and D3(BJ) (112 atoms): 536 s on 16 vCPUs (AMD EPYC).", "relaxations with a learned potential, and not DFT (109 atoms): 8 s on one shared H100.", "checks of the proposed structures with the learned potential PET-MAD and D3(BJ) (112 atoms): 54 s on 8 vCPUs (AMD EPYC).", "rev-vdW-DF2 single point, with a search for lower electronic states, 2 runs (109 to 112 atoms): 215 to 301 s each on 32 vCPUs (AMD EPYC, Intel Xeon).", "RPBE single point, with a search for lower electronic states, 2 runs (109 to 112 atoms): 307 to 341 s each on 32 vCPUs (AMD EPYC, Intel Xeon).", "rev-vdW-DF2 single point of a molecule in the DFT code, with a search for lower electronic states (3 atoms): 256 s on 8 vCPUs (Intel Xeon).", "RPBE single point of a molecule in the DFT code, with a search for lower electronic states (3 atoms): 41 s on 8 vCPUs (AMD EPYC).", "rev-vdW-DF2 single points on 3 structures in the DFT code, with a search for lower electronic states (112 atoms): 528 s on 32 vCPUs (AMD EPYC).", "RPBE single points on 3 structures in the DFT code, with a search for lower electronic states (112 atoms): 1,381 s on 32 vCPUs (AMD EPYC).", "r²SCAN+rVV10 force constants by finite differences in the DFT code, 4 runs (109 to 112 atoms): 7,242 to 9,658 s each on 32 vCPUs (AMD EPYC 9755, Intel Xeon 6975P-C).", "r²SCAN+rVV10 force constants by finite differences in the DFT code (3 atoms): 352 s on 8 vCPUs (AMD EPYC)."]}